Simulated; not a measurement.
{"formula": "Ta4NbRh5", "space_group": "P4/mmm", "property": "Bader charges", "method": {"name": "r²SCAN, with Bader's analysis of the density", "program": "our DFT code", "known_error": "In our tests on over 100 crystals, our DFT code's and VASP's mean charges of an element differed by 0.01 e in the median, and by about 0.3 e at most, in perchlorates, where our DFT code's match a calculation with all the electrons."}, "notes": ["A Bader charge is not an oxidation state: in a salt it's usually smaller, and in an alloy it also counts how the atoms share the space.", "Our own script averages the atoms' charges, and gives any maximum of the density on a bond between two like atoms of a non-metal or metalloid to those atoms.", "Electrons between the atoms, as in an electride, count as an atom's unless the density has a maximum there.", "The values leave out spin–orbit coupling."], "structure": {"cell": {"a": 2.857, "c": 19.133}, "sites": [["Ta", "2g", 0, 0, 0.2002], ["Ta", "2g", 0, 0, 0.4001], ["Nb", "1a", 0, 0, 0], ["Rh", "1d", 0.5, 0.5, 0.5], ["Rh", "2h", 0.5, 0.5, 0.1016], ["Rh", "2h", 0.5, 0.5, 0.3002]], "relaxed_in": "r²SCAN", "starting_structure": "a calculated one from the Alexandria database"}, "values": {"mean_charges_e": {"Ta": 1.09, "Nb": 1.02, "Rh": -1.07}, "mean_basin_volumes_Å3": {"Ta": 13.8, "Nb": 13.8, "Rh": 17.5}}, "ground_state": {"method": "r²SCAN", "program": "our DFT code", "energy_above_hull_meV_per_atom": 27, "magnetic_order": "none"}, "run_times": {"this_property": ["Our DFT code, r²SCAN single point with Bader charges (10 atoms, 576 k-points): 34 s on 4 vCPUs (AMD EPYC)."]}}